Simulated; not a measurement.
{"step": "PO* → O* + P*", "face": "RhAl(110)", "about": "Part of a survey of atoms and small clusters of C, B, Si and P, some with N or O, which a precursor or co-reactant might leave in the thermal atomic layer deposition of RhAl on itself. The slab was cut from the crystal at rev-vdW-DF2's lattice (a = 2.990 Å), and is 6.4 Å thick, with its lowest 50% of atoms held and Al and Rh outermost. In rev-vdW-DF2 it had the lowest surface energy of 8 endings of 5 low-index faces that aren't polar, each in its smallest cell, at chemical potentials midway between those of the film's equilibria with its two neighbouring solids. In rev-vdW-DF2's tests of this slab with Cl, CO and an adatom, a finer k-mesh than the energies' moved an energy of adsorption by up to 0.04 eV (2.3%), a wider cell (where the site was the same) by 0.009 eV (0.5%), and more held layers by 0.06 eV (3.7%), where the percentages are of those energies' mean size.", "method": "Plane-wave PAW DFT in our DFT code. rev-vdW-DF2 made the structures and vibrations, from starts that learned potentials proposed, and r²SCAN+rVV10, optB88-vdW and RPBE are single points on those structures. optB88-vdW is close kin to rev-vdW-DF2, so their agreement shows little, and RPBE has no dispersion, so it binds large fragments too weakly. A star marks what is adsorbed. Each fragment is alone in its cell on a clean face, where a film that grows is crowded and rough. Energies are electronic, with no zero-point energy unless they say so. The slab is Al32Rh32, with its lowest 32 atoms held, in a cell of 1.01 nm² by 22.5 Å, with a dipole correction. Its k-mesh is 2×2 shifted for structures and 3×3 for energies, which are extrapolated from a Gaussian smearing of 0.2 eV. Each energy had a search for lower electronic states. rev-vdW-DF2's also tested for a magnet, and the other methods have spin only where it found one. Wavenumbers are with the slab held still, so by the reduced mass the stretch of a bond to one of its atoms is too low, by up to about half where that atom is much the lighter. Reactants and products are each at their lowest found, and apart, from runs that aren't among those timed here. Atoms count as bonded within 1.22 times the sum of their covalent radii plus 0.1 Å, and hollows of different stacking aren't told apart.", "search": "The learned potential PET-MAD began 18 scans and 40 guesses with the bonds half made, and refined the lowest, which it also tried at 24 other places. Another learned potential climbed from 32 copies of the lowest tops. DFT tried 2 of the lowest paths, and a lower one may exist. Moves between sites and conformers are taken to be faster than the step. One calculator jumped between all these structures, which is the likely cause of any warning on its trajectory's energy.", "known_errors": ["Against 15 barriers of small molecules on Ru, Rh, Ir and NiAl, derived from measurements (three are those of functionals that match molecular beams, one of them RPBE), the mean absolute error was 0.41 eV (46% of the mean size) in rev-vdW-DF2, 0.50 (55%) in r²SCAN+rVV10, 0.35 (39%) in optB88-vdW and 0.16 (18%) in RPBE. On average rev-vdW-DF2 put the 7 from the gas 0.56 eV (77%) too low, the 5 splittings on the surface 0.29 eV (31%) too low and the 3 recombinations 0.28 eV (22%) too high. In rev-vdW-DF2, 29 differences between them of over 0.2 eV (0.87 on average) were 58% off, and 86% had the right sign. So rev-vdW-DF2 missed our pass mark (0.2 eV and 25%, with differences under 50% off and 85% right in sign). RPBE met it. Trends between faces are barely tested. No measured case had a halogen, a precursor or a large ligand, or was on Mo or a silicide.", "No measured case had B, Si, P, a bare cluster or a C–C scission, and the error in an energy of formation grows with each atom.", "A random 162 steps were searched again on PET-MAD alone, about three times as hard and from another seed. In rev-vdW-DF2 its top was over 0.1 eV lower (about 14% of a typical barrier) in 24, and that much higher in 11. Only 10 of the lower ones were converged saddles that lead to the products, and those were at most 0.5 eV lower.", "As a test of the program alone, VASP made r²SCAN+rVV10 single points on the same structures for 1099 steps of smaller fragments without spin. Its barriers differed from our DFT code's by a mean 0.004 eV (0.6% of their mean size), and by at most 0.03."], "outcome": "The top is a saddle that was converged on DFT's forces, with a negative curvature along its mode. DFT relaxations from its two sides gave the structures before and after it. Those could stop at 0.05 eV/Å, so either may be a shelf and no true minimum.", "top_above_the_reactants_eV": {"rev-vdW-DF2": 0.57, "r²SCAN+rVV10": 0.64, "optB88-vdW": 0.56, "RPBE": 0.71, "range": "0.15 eV, 24% of their mean size (0.08 eV without RPBE)"}, "reaction_energy_eV": {"rev-vdW-DF2": 0.02, "r²SCAN+rVV10": -0.12, "optB88-vdW": -0.07, "RPBE": 0.11, "range": "0.23 eV, of values near zero (0.14 eV without RPBE)", "signs": "differ, but only by RPBE's"}, "rates": {"about": "By transition-state theory, at kT/h over the highest in free energy of the top and the two sides, with no tunnelling, diffusion or count of equivalent paths. Where two fragments meet, a constant is per site, and is to be multiplied by both coverages. The adsorbate's atoms vibrate harmonically on a rigid slab, with imaginary modes and those under 50 cm⁻¹ raised to that, which understates the entropy of what is loosely bound.", "°C": [200, 300, 400], "forward": {"rev-vdW-DF2_zero_point_change_to_the_top_eV": -0.04, "rev-vdW-DF2_prefactor_over_the_top_at_300_°C_per_s": "5.9e+12", "log10_rate_constant_per_s": {"rev-vdW-DF2": [7.1, 8.1, 8.8], "r²SCAN+rVV10": [6.3, 7.5, 8.3], "optB88-vdW": [7.1, 8.1, 8.9], "RPBE": [5.5, 6.8, 7.7], "range": [1.6, 1.3, 1.2], "range_without_RPBE": [0.8, 0.6, 0.6]}}, "backward": {"rev-vdW-DF2_zero_point_change_to_the_top_eV": -0.02, "rev-vdW-DF2_prefactor_over_the_top_at_300_°C_per_s": "4.5e+12", "log10_rate_constant_per_s": {"rev-vdW-DF2": [7.0, 8.0, 8.7], "r²SCAN+rVV10": [4.8, 6.2, 7.2], "optB88-vdW": [6.0, 7.2, 8.0], "RPBE": [6.5, 7.6, 8.3], "range": [2.2, 1.8, 1.5], "range_without_RPBE": [2.2, 1.8, 1.5]}}}, "in_rev-vdW-DF2": {"apart": {"PO*": "O to 1 Al; P to 1 Al and 2 Rh", "O*": "O to 2 Al and 1 Rh", "P*": "P to 2 Al and 2 Rh"}, "along_the_path": {"before": {"eV_against_the_top_on_the_structures_mesh": -0.66, "parting_O1–P2_Å": 1.6, "bonded": "O to 1 Al; P to 1 Al and 2 Rh"}, "top": {"eV_against_the_top_on_the_structures_mesh": 0.0, "parting_O1–P2_Å": 2.09, "bonded": "O to 2 Al and 1 Rh; P to 2 Al and 2 Rh"}, "after": {"eV_against_the_top_on_the_structures_mesh": -0.5, "parting_O1–P2_Å": 3.47, "bonded": "O to 2 Al and 1 Rh; P to 1 Al and 2 Rh"}}, "at_the_top": {"bonds_to_the_slab_Å": {"O1–Al(s)": [1.85, 1.98], "O1–Rh(s)": [2.27], "P2–Rh(s)": [2.27, 2.3], "P2–Al(s)": [2.81, 2.83]}, "own_bonds_Å": {"O1–P2": 2.09}, "bader_charge_e": -1.2, "bader_charges_e": {"O1": -1.39, "P2": 0.19}, "work_function_eV": {"clean": 5.05, "with_it": 5.03}, "d_band_centre_of_the_bonded_atoms_when_clean_eV": -1.61, "largest_move_of_a_slab_atom_Å": 0.2, "wavenumbers_cm-1": "192i 169 225 302 336 443", "structure_Å": "O1 0.00 0.00 1.18; P2 -0.65 1.92 1.67; Al(s) 1.25 0.69 0.00; Al(s) -0.54 -1.60 0.15; Rh(s) -1.62 0.88 -0.15; Al(s) -2.47 3.31 -0.02; Rh(s) 0.20 3.13 -0.06"}}, "run_times": ["a search for a fragment's poses with the learned potential PET-MAD (66 atoms): 74 s on 16 vCPUs (AMD EPYC).", "a search for a step's saddles with the learned potential PET-MAD (66 atoms): 576 s on 16 vCPUs (Intel Xeon).", "rev-vdW-DF2 search for a saddle and its ends in our DFT code, with the learned potential PET-MAD choosing the steps (66 atoms): 355 s on 16 vCPUs (AMD EPYC).", "rev-vdW-DF2 relaxation of a slab in our DFT code (64 atoms): 21 s on 16 vCPUs (AMD EPYC).", "rev-vdW-DF2 single point on a slab in our DFT code, with a search for lower electronic states, 3 runs (64 to 66 atoms): 12 to 148 s each on 16 vCPUs (AMD EPYC).", "r²SCAN+rVV10 single point on a slab in our DFT code, with a search for lower electronic states, 2 runs (64 to 66 atoms): 55 to 224 s each on 16 vCPUs (AMD EPYC, Intel Xeon).", "optB88-vdW single point on a slab in our DFT code, with a search for lower electronic states, 2 runs (64 to 66 atoms): 19 to 39 s each on 16 vCPUs (AMD EPYC).", "RPBE single point on a slab in our DFT code, with a search for lower electronic states, 2 runs (64 to 66 atoms): 16 to 61 s each on 16 vCPUs (AMD EPYC, Intel Xeon).", "searches for saddles and their ends with a learned potential, and not DFT (66 atoms): 14 s on one shared H100.", "rev-vdW-DF2 force constants of an adsorbate by finite differences in our DFT code (66 atoms): 103 s on 16 vCPUs (AMD EPYC)."]}